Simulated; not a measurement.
{"formula": "Y3Pd2Cu4", "space_group": "C2/m", "property": "plasma frequency and Fermi velocity", "method": {"name": "r²SCAN", "program": "The DFT code and BoltzTraP2 26.3.1", "known_error": "In our tests on 28 metals, its plasma frequencies missed the measured ones by 13% in the median and were mostly too high, most of all in the magnets Fe and FeSn, at 1.7 and 2.6 times the measured."}, "notes": ["BoltzTraP2 interpolated the bands from 7677 irreducible k-points. The sums over the Fermi surface are at 300 K, without spin–orbit coupling. The plasma frequency is Drude's, unscreened. All electrons are taken to have one mean free path λ, which isn't calculated. Correlations that make electrons heavier are left out."], "values": {"plasma_frequency_eV": 4.49, "rms_fermi_velocity_1e5_m_per_s": 4.7, "resistivity_times_mean_free_path_1e-16_ohm_m2": 12.6, "lowest_plasma_frequency_eV": 3.72, "highest_plasma_frequency_eV": 5.05, "resistivity_times_mean_free_path_along_best_axis_1e-16_ohm_m2": 10.4, "resistivity_times_mean_free_path_along_worst_axis_1e-16_ohm_m2": 17.3}, "structure": {"cell": {"a": 10.382, "b": 4.215, "c": 8.294, "beta": 110.84}, "sites": [["Y", "2a", 0, 0, 0], ["Y", "4i", 0.3312, 0, 0.3365], ["Pd", "4i", 0.3895, 0, 0.7286], ["Cu", "4i", 0.05, 0, 0.392], ["Cu", "4i", 0.2755, 0, 0.9517]], "relaxed_in": "r²SCAN", "starting_structure": "a calculated one from the Alexandria database"}, "ground_state": {"method": "r²SCAN", "program": "dft", "energy_above_hull_meV_per_atom": 59, "magnetic_order": "none"}, "notes_on_the_results": {"notes": ["The plasma frequency is 5.05 eV along b, 4.59 at 14° from [10−1] and 3.72 along [101], with a root mean square of 4.49. On their own k-mesh, these sums have 0.66 states per eV and atom at the Fermi level.", "The resistivity times λ is 10.4 × 10⁻¹⁶ Ω m² along b, 12.0 at 11° from [10−1] and 17.3 at 2° from [101], with a harmonic mean of 12.6."]}, "run_times": {"this_property": ["r²SCAN single point with band energies, 18 runs (9 atoms, 288 k-points): from 11 s (bands at 134 k-points) to 29 s (bands at 888 k-points) on 16 vCPUs (AMD EPYC), summing to 6.8 min.", "BoltzTraP2, band interpolation and Boltzmann transport, 4 runs (9 atoms, 6 bands): from 7 s (853 irreducible k-points) to 35 s (2,664 irreducible k-points) on 4 vCPUs (Intel Xeon), summing to 60 s.", "BoltzTraP2, band interpolation and Boltzmann transport (9 atoms, 6 bands, 7,677 irreducible k-points): 2.7 min on 32 vCPUs (AMD EPYC).", "Together these used 3.3 vCPU-hours."]}}